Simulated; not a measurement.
{"series": "Zn0.67Mg0.33O with 2 X on cation sites, in a cell of 48 formula units, stress-free", "what_changes": "the element X", "about": "These values are gathered from the members' own records, and the series may have further members that aren't given here. A pair of members is compared in the methods that have both. The methods disagree on it if two put it in opposite orders, each by more than any stated margin, and it's otherwise too close to tell if one is within that margin. Signs are counted likewise. A percentage is null where the mean size is within the margin. Agreement between methods doesn't show that they're right.", "quantities": [{"quantity": "the rock salt phase's energy over the wurtzite phase's, in meV per formula unit", "methods_and_checks": ["DFT, from structures that the learned potential PET-MAD proposed. Each semilocal functional has its own relaxations, and any other method is a single point on those of r²SCAN+rVV10. Rock salt's cations are always quasi-random. The nearest checks against measurements follow, for r²SCAN+rVV10. The dopant's share past which rock salt is lower than wurtzite, against where it first appears in films: 33% off on 4 values (mark 25%). This missed our marks. It's 49% against 35 to 40% in AlScN, 37% against 58% in ZnMgO, and 19% against 30% in AlCrN."], "members": [{"member": "Be", "r²SCAN+rVV10": 53.0, "r²SCAN": 97.4, "PBEsol": 103.4, "LDA": 84.8, "HSE06": 143.3}, {"member": "Ca", "r²SCAN+rVV10": -0.2, "r²SCAN": 48.9, "PBEsol": 54.7, "LDA": 30.1, "HSE06": 100.4}, {"member": "Sr", "r²SCAN+rVV10": 34.2, "r²SCAN": 82.5, "PBEsol": 83.4, "LDA": 62.3, "HSE06": 131.6}], "agreement": {"margin": 2.0, "all methods": {"on_each_member's_sign": {"agree": 2, "disagree": 0, "too_close_to_tell": 1}, "on_each_pair's_order": {"agree": 3, "disagree": 0}}, "r²SCAN against r²SCAN+rVV10": {"on_each_member's_sign": {"agree": 2, "disagree": 0, "too_close_to_tell": 1}, "on_each_pair's_order": {"agree": 3, "disagree": 0}, "mean_difference": 47.3, "mean_absolute_difference_as_percent_of_the_mean_size": 162.2, "mean_absolute_difference_in_changes_between_members_as_percent_of_their_mean_size": 8.8}, "PBEsol against r²SCAN+rVV10": {"on_each_member's_sign": {"agree": 2, "disagree": 0, "too_close_to_tell": 1}, "on_each_pair's_order": {"agree": 3, "disagree": 0}, "mean_difference": 51.5, "mean_absolute_difference_as_percent_of_the_mean_size": 176.8, "mean_absolute_difference_in_changes_between_members_as_percent_of_their_mean_size": 10.7}, "LDA against r²SCAN+rVV10": {"on_each_member's_sign": {"agree": 2, "disagree": 0, "too_close_to_tell": 1}, "on_each_pair's_order": {"agree": 3, "disagree": 0}, "mean_difference": 30.1, "mean_absolute_difference_as_percent_of_the_mean_size": 103.2, "mean_absolute_difference_in_changes_between_members_as_percent_of_their_mean_size": 7.0}, "HSE06 against r²SCAN+rVV10": {"on_each_member's_sign": {"agree": 2, "disagree": 0, "too_close_to_tell": 1}, "on_each_pair's_order": {"agree": 3, "disagree": 0}, "mean_difference": 96.1, "mean_absolute_difference_as_percent_of_the_mean_size": 329.9, "mean_absolute_difference_in_changes_between_members_as_percent_of_their_mean_size": 19.4}}}, {"quantity": "the wurtzite phase's gap, in eV", "methods_and_checks": ["DFT, from structures that the learned potential PET-MAD proposed. Each semilocal functional has its own relaxations, and any other method is a single point on those of r²SCAN+rVV10. The gap counts a defect's level. The nearest checks against measurements follow. The HSE06 gap, against AlScN, AlBN, AlYN and ZnMgO films: 12% off on 13 values (mark 10%); the changes are 39% off; 7 of 8 go the right way. This missed our marks."], "members": [{"member": "Be", "r²SCAN+rVV10": 2.13, "r²SCAN": 2.17, "PBEsol": 1.58, "LDA": 1.7, "HSE06": 3.44}, {"member": "Ca", "r²SCAN+rVV10": 2.13, "r²SCAN": 2.17, "PBEsol": 1.59, "LDA": 1.7, "HSE06": 3.43}, {"member": "Sr", "r²SCAN+rVV10": 2.11, "r²SCAN": 2.15, "PBEsol": 1.57, "LDA": 1.68, "HSE06": 3.39}], "agreement": {"margin": 0.03, "all methods": {"on_each_member's_sign": {"agree": 3, "disagree": 0}, "on_each_pair's_order": {"agree": 0, "disagree": 0, "too_close_to_tell": 3}}, "r²SCAN against r²SCAN+rVV10": {"on_each_member's_sign": {"agree": 3, "disagree": 0}, "on_each_pair's_order": {"agree": 0, "disagree": 0, "too_close_to_tell": 3}, "mean_difference": 0.04, "mean_absolute_difference_as_percent_of_the_mean_size": 1.9, "mean_absolute_difference_in_changes_between_members_as_percent_of_their_mean_size": null}, "PBEsol against r²SCAN+rVV10": {"on_each_member's_sign": {"agree": 3, "disagree": 0}, "on_each_pair's_order": {"agree": 0, "disagree": 0, "too_close_to_tell": 3}, "mean_difference": -0.543, "mean_absolute_difference_as_percent_of_the_mean_size": 25.6, "mean_absolute_difference_in_changes_between_members_as_percent_of_their_mean_size": null}, "LDA against r²SCAN+rVV10": {"on_each_member's_sign": {"agree": 3, "disagree": 0}, "on_each_pair's_order": {"agree": 0, "disagree": 0, "too_close_to_tell": 3}, "mean_difference": -0.43, "mean_absolute_difference_as_percent_of_the_mean_size": 20.3, "mean_absolute_difference_in_changes_between_members_as_percent_of_their_mean_size": null}, "HSE06 against r²SCAN+rVV10": {"on_each_member's_sign": {"agree": 3, "disagree": 0}, "on_each_pair's_order": {"agree": 0, "disagree": 0, "too_close_to_tell": 3}, "mean_difference": 1.3, "mean_absolute_difference_as_percent_of_the_mean_size": 61.1, "mean_absolute_difference_in_changes_between_members_as_percent_of_their_mean_size": null}}}, {"quantity": "the barrier to uniform reversal by the layered hexagonal structure, in meV per formula unit", "methods_and_checks": ["DFT, from structures that the learned potential PET-MAD proposed. Each semilocal functional has its own relaxations, and any other method is a single point on those of r²SCAN+rVV10. A barrier is its top over the starting state, so it leaves out the larger climb from any lower structure on the way. Barriers have no measured values. The nearest checks against measurements follow, for r²SCAN+rVV10. The steepest slope of a uniform reversal's energy against its polarisation, in stress-free cells, against alloy films' coercive fields: 4.0 times as large on 9 values (mark 50%). This missed our marks. In clamped AlScN it's 6 times. Films switch by nuclei and moving walls. That slope's relative changes, against those of coercive fields: the changes are 39% off; 12 of 14 go the right way. This met our marks."], "members": [{"member": "Be", "r²SCAN+rVV10": 60.9, "r²SCAN": 69.6, "PBEsol": 69.8, "LDA": 67.2, "HSE06": 79.6}, {"member": "Ca", "r²SCAN+rVV10": 46.0, "r²SCAN": 54.7, "PBEsol": 53.3, "LDA": 49.4, "HSE06": 64.9}, {"member": "Sr", "r²SCAN+rVV10": 60.0, "r²SCAN": 69.2, "PBEsol": 66.3, "LDA": 63.1, "HSE06": 79.3}], "agreement": {"margin": 2.0, "all methods": {"on_each_member's_sign": {"agree": 3, "disagree": 0}, "on_each_pair's_order": {"agree": 2, "disagree": 0, "too_close_to_tell": 1}}, "r²SCAN against r²SCAN+rVV10": {"on_each_member's_sign": {"agree": 3, "disagree": 0}, "on_each_pair's_order": {"agree": 2, "disagree": 0, "too_close_to_tell": 1}, "mean_difference": 8.87, "mean_absolute_difference_as_percent_of_the_mean_size": 15.9, "mean_absolute_difference_in_changes_between_members_as_percent_of_their_mean_size": 3.4}, "PBEsol against r²SCAN+rVV10": {"on_each_member's_sign": {"agree": 3, "disagree": 0}, "on_each_pair's_order": {"agree": 2, "disagree": 0, "too_close_to_tell": 1}, "mean_difference": 7.5, "mean_absolute_difference_as_percent_of_the_mean_size": 13.5, "mean_absolute_difference_in_changes_between_members_as_percent_of_their_mean_size": 17.4}, "LDA against r²SCAN+rVV10": {"on_each_member's_sign": {"agree": 3, "disagree": 0}, "on_each_pair's_order": {"agree": 2, "disagree": 0, "too_close_to_tell": 1}, "mean_difference": 4.27, "mean_absolute_difference_as_percent_of_the_mean_size": 7.7, "mean_absolute_difference_in_changes_between_members_as_percent_of_their_mean_size": 21.5}, "HSE06 against r²SCAN+rVV10": {"on_each_member's_sign": {"agree": 3, "disagree": 0}, "on_each_pair's_order": {"agree": 2, "disagree": 0, "too_close_to_tell": 1}, "mean_difference": 19.0, "mean_absolute_difference_as_percent_of_the_mean_size": 34.1, "mean_absolute_difference_in_changes_between_members_as_percent_of_their_mean_size": 4.0}}}, {"quantity": "the barrier on the lowest free path found, in meV per formula unit", "methods_and_checks": ["DFT, from structures that the learned potential PET-MAD proposed. Each semilocal functional has its own relaxations, and any other method is a single point on those of r²SCAN+rVV10. A barrier is its top over the starting state, so it leaves out the larger climb from any lower structure on the way. On a free path the rows of atoms needn't reverse in step, so its barrier depends on the cell's size. The main method is r²SCAN+rVV10. The other methods have only the saddle that is highest in the main one. Barriers have no measured values. The nearest checks against measurements follow, for r²SCAN+rVV10. The steepest slope of a uniform reversal's energy against its polarisation, in stress-free cells, against alloy films' coercive fields: 4.0 times as large on 9 values (mark 50%). This missed our marks. In clamped AlScN it's 6 times. Films switch by nuclei and moving walls. That slope's relative changes, against those of coercive fields: the changes are 39% off; 12 of 14 go the right way. This met our marks."], "members": [{"member": "Be", "r²SCAN+rVV10": 55.6, "r²SCAN": 51.7, "PBEsol": 50.2, "LDA": 56.1, "HSE06": 47.1}, {"member": "Ca", "note": "Its rows are in step at its top.", "r²SCAN+rVV10": 45.0, "r²SCAN": 53.7, "PBEsol": 52.4, "LDA": 48.3, "HSE06": 64.1}, {"member": "Sr", "r²SCAN+rVV10": 54.4, "r²SCAN": 50.8, "PBEsol": 49.3, "LDA": 54.7, "HSE06": 47.2}], "agreement": {"margin": 2.0, "all methods": {"on_each_member's_sign": {"agree": 3, "disagree": 0}, "on_each_pair's_order": {"agree": 0, "disagree": 2, "too_close_to_tell": 1}}, "r²SCAN against r²SCAN+rVV10": {"on_each_member's_sign": {"agree": 3, "disagree": 0}, "on_each_pair's_order": {"agree": 0, "disagree": 1, "too_close_to_tell": 2}, "mean_difference": 0.4, "mean_absolute_difference_as_percent_of_the_mean_size": 10.5, "mean_absolute_difference_in_changes_between_members_as_percent_of_their_mean_size": 118.9}, "PBEsol against r²SCAN+rVV10": {"on_each_member's_sign": {"agree": 3, "disagree": 0}, "on_each_pair's_order": {"agree": 0, "disagree": 2, "too_close_to_tell": 1}, "mean_difference": -1.03, "mean_absolute_difference_as_percent_of_the_mean_size": 11.5, "mean_absolute_difference_in_changes_between_members_as_percent_of_their_mean_size": 120.8}, "LDA against r²SCAN+rVV10": {"on_each_member's_sign": {"agree": 3, "disagree": 0}, "on_each_pair's_order": {"agree": 2, "disagree": 0, "too_close_to_tell": 1}, "mean_difference": 1.37, "mean_absolute_difference_as_percent_of_the_mean_size": 2.6, "mean_absolute_difference_in_changes_between_members_as_percent_of_their_mean_size": 28.3}, "HSE06 against r²SCAN+rVV10": {"on_each_member's_sign": {"agree": 3, "disagree": 0}, "on_each_pair's_order": {"agree": 0, "disagree": 2, "too_close_to_tell": 1}, "mean_difference": 1.13, "mean_absolute_difference_as_percent_of_the_mean_size": 22.5, "mean_absolute_difference_in_changes_between_members_as_percent_of_their_mean_size": 260.4}}}, {"quantity": "the polarisation that reverses by the layered hexagonal structure, in μC/cm²", "methods_and_checks": ["DFT, from structures that the learned potential PET-MAD proposed. Each semilocal functional has its own relaxations, and any other method is a single point on those of r²SCAN+rVV10. The nearest checks against measurements follow, for r²SCAN+rVV10. The polarisation, against the remanent one of AlScN, AlBN, AlYN, AlGdN, GaScN and ZnMgO films: 7% off on 15 values (mark 10%); the changes are 37% off; 6 of 6 go the right way. This met our marks."], "members": [{"member": "Be", "r²SCAN+rVV10": 83.5, "r²SCAN": 83.3, "PBEsol": 83.7, "LDA": 86.0}, {"member": "Ca", "r²SCAN+rVV10": 79.9, "r²SCAN": 79.8, "PBEsol": 80.3, "LDA": 82.3}, {"member": "Sr", "r²SCAN+rVV10": 79.6, "r²SCAN": 79.5, "PBEsol": 79.8, "LDA": 81.8}], "agreement": {"margin": 0.3, "all methods": {"on_each_member's_sign": {"agree": 3, "disagree": 0}, "on_each_pair's_order": {"agree": 2, "disagree": 0, "too_close_to_tell": 1}}, "r²SCAN against r²SCAN+rVV10": {"on_each_member's_sign": {"agree": 3, "disagree": 0}, "on_each_pair's_order": {"agree": 2, "disagree": 0, "too_close_to_tell": 1}, "mean_difference": -0.133, "mean_absolute_difference_as_percent_of_the_mean_size": 0.2, "mean_absolute_difference_in_changes_between_members_as_percent_of_their_mean_size": 2.6}, "PBEsol against r²SCAN+rVV10": {"on_each_member's_sign": {"agree": 3, "disagree": 0}, "on_each_pair's_order": {"agree": 2, "disagree": 0, "too_close_to_tell": 1}, "mean_difference": 0.267, "mean_absolute_difference_as_percent_of_the_mean_size": 0.3, "mean_absolute_difference_in_changes_between_members_as_percent_of_their_mean_size": 5.1}, "LDA against r²SCAN+rVV10": {"on_each_member's_sign": {"agree": 3, "disagree": 0}, "on_each_pair's_order": {"agree": 2, "disagree": 0, "too_close_to_tell": 1}, "mean_difference": 2.37, "mean_absolute_difference_as_percent_of_the_mean_size": 2.9, "mean_absolute_difference_in_changes_between_members_as_percent_of_their_mean_size": 7.7}}}]}